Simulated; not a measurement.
{"formula": "Ta3O6N", "space_group": "Cm", "property": "quasiparticle band gap", "method": {"name": "G₀W₀ from r²SCAN, without phonons or spin–orbit coupling, but for the values that name the coupling", "program": "dft", "known_error": "In our tests on 47 oxides of early transition metals, G₀W₀ from r²SCAN was nearly always too wide: by 0.3 eV on average against ten band gaps, and by 1.2 against 37 edges of absorption. With Ti, V or Cr that is probably partly because our basis is incomplete."}, "notes": ["For the gap with spin–orbit coupling, each band edge is moved as the coupling moves it in r²SCAN.", "Excitons absorb light below this gap: by some tens of meV in a covalent semiconductor, by up to several tenths of an eV in an oxide, and by 1 to 4 eV where molecular ions or separate groups, such as NO₂⁻ or VO₄³⁻, hold them.", "The DFT code gives the quasiparticle levels, and our own scripts extrapolate them in plane waves and k-points and interpolate them onto a denser mesh of k-points.", "Coordinates of k are in the reciprocal axes of the conventional cell."], "structure": {"cell": {"a": 20.724, "b": 3.855, "c": 11.924, "beta": 120}, "sites": [["Ta", "2a", 0, 0, 0], ["Ta", "2a", 0.0238, 0, 0.7457], ["Ta", "2a", 0.1027, 0, 0.3717], ["Ta", "2a", 0.2098, 0, 0.7411], ["Ta", "2a", 0.6284, 0, 0.0036], ["Ta", "2a", 0.7354, 0, 0.3705], ["Ta", "2a", 0.8113, 0, 0.0002], ["Ta", "2a", 0.8391, 0, 0.7391], ["Ta", "2a", 0.9199, 0, 0.373], ["O", "2a", 0.0184, 0, 0.3846], ["O", "2a", 0.0474, 0, 0.1844], ["O", "2a", 0.1269, 0, 0.7587], ["O", "2a", 0.1661, 0, 0.5629], ["O", "2a", 0.2104, 0, 0.37], ["O", "2a", 0.2946, 0, 0.9596], ["O", "2a", 0.3216, 0, 0.7477], ["O", "2a", 0.4187, 0, 0.3721], ["O", "2a", 0.5175, 0, 0.0019], ["O", "2a", 0.5477, 0, 0.7915], ["O", "2a", 0.6287, 0, 0.3742], ["O", "2a", 0.6715, 0, 0.1816], ["O", "2a", 0.7153, 0, 0.9959], ["O", "2a", 0.7904, 0, 0.559], ["O", "2a", 0.8199, 0, 0.3586], ["O", "2a", 0.8718, 0, 0.1776], ["O", "2a", 0.8957, 0, 0.9591], ["O", "2a", 0.9689, 0, 0.5671], ["N", "2a", 0.0923, 0, 0.969], ["N", "2a", 0.7481, 0, 0.7832], ["N", "2a", 0.9438, 0, 0.7915]], "relaxed_in": "r²SCAN", "starting_structure": "a calculated one from the Materials Project"}, "values": {"band_gap_eV": 3.59, "gap_type": "indirect", "valence_top_at": "near k = (0, 0.35, 0)", "conduction_bottom_at": "Γ", "least_direct_gap_eV": 3.98, "least_direct_gap_at": "Γ", "numerical_error_eV": 0.07, "quasiparticle_weight_at_valence_top": 0.77, "quasiparticle_weight_at_conduction_bottom": 0.8, "gap_between_the_same_states_in_r²SCAN_eV": 2.51, "gap_between_the_same_states_with_bare_exchange_eV": 11.2, "band_gap_with_spin_orbit_eV": 3.57, "least_direct_gap_with_spin_orbit_eV": 3.96}, "ground_state": {"method": "r²SCAN", "program": "dft", "energy_above_hull_meV_per_atom": 9, "band_gap_eV": 2.51, "band_gap_with_spin_orbit_eV": 2.49, "magnetic_order": "none"}, "notes_on_the_results": {"notes": ["On 15 k-points, with the screening and the empty bands cut off at 100 eV, G₀W₀'s gap is an unconverged 3.34 eV. Extrapolating the mesh, from 3 and 15 points, changes that by −0.02 eV. Extrapolating the basis, by runs with harder PAW files and cutoffs of up to 260 eV on a coarser mesh, and by a remainder that is fitted to higher cutoffs in small cells, changes it by +0.27 eV. An edge lies between the mesh's points, where the correction is interpolated. The numerical error is about ±0.07 eV, mostly from the basis.", "Spin–orbit coupling changes r²SCAN's gap by under 0.02 eV."]}, "run_times": {"this_property": ["G₀W₀@r²SCAN quasiparticle energies with their ground state, 2 runs (30 atoms, 1,057 bands, 100 eV screening cutoff): 63 s (4 k-points) and 2.4 min (3 k-points) on 4 vCPUs.", "G₀W₀@r²SCAN quasiparticle energies with their ground state, 2 runs (30 atoms): 33 s (4 k-points, 1,191 bands, 105 eV screening cutoff) and 1.8 min (15 k-points, 1,057 bands, 100 eV screening cutoff) on 16 vCPUs (AMD EPYC).", "G₀W₀@r²SCAN quasiparticle energies with their ground state, 2 runs (30 atoms, 4 k-points): 73 s (2,168 bands, 165 eV screening cutoff) and 5.5 min (4,109 bands, 260 eV screening cutoff) on 60 vCPUs (Intel Xeon).", "r²SCAN single point with band energies (30 atoms, 24 k-points, bands at 6 k-points): 18 s on 4 vCPUs (Intel Xeon 6975P-C).", "r²SCAN+SOC single point with band energies (30 atoms, 24 k-points, with a search for the band edges over many further k-points): 1.9 min on 16 vCPUs (Intel Xeon).", "Together these used 8.1 vCPU-hours."]}}